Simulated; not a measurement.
{"formula": "SrLaO2I", "space_group": "Cmcm", "property": "relaxed structure and formation energy", "method": {"name": "r²SCAN+rVV10", "program": "dft"}, "notes": ["A learned potential took the relaxation's first steps, and DFT finished it. No distortion of lower symmetry was looked for, except any that an order of spins or orbitals brings, so the crystal may be unstable against one.", "The values with spin–orbit coupling rest on a further run, with no atom moved. All the others leave it out.", "The hull is built from a list of measured and predicted phases of these elements, in the same method. Most of those were relaxed by a learned potential and then loosely by DFT, which in a few left the potential's cell as it was.", "The gap in r²SCAN+rVV10 is typically 20 to 30% too narrow, by our tests."], "caution": "Some of these results are doubtful; see the notes after them.", "values": {"formation_energy_eV_per_atom": -3.112, "energy_above_hull_meV_per_atom": 0, "cohesive_energy_eV_per_atom": 5.78, "band_gap_eV": 3.78, "gap_is_direct": false, "least_direct_gap_eV": 3.87, "density_g_per_cm3": 5.34, "volume_Å3_per_atom": 23.96, "magnetic_order": "none", "formation_energy_with_spin_orbit_eV_per_atom": -3.107, "band_gap_with_spin_orbit_eV": 3.73, "least_direct_gap_with_spin_orbit_eV": 3.78, "dimensions_of_bonding": 3, "is_polar": false, "nearest_neighbours_Å": {"La–O": 2.31, "Sr–O": 2.43, "Sr–I": 3.72}, "neighbours": {"Sr": "4 O at 2.43 Å, 2 La at 3.69 Å, 2 Sr at 3.71 Å and 4 I (2 at 3.72 and 2 at 3.76 Å) [SrO₄I₄ square antiprism; 1 more I at 4.45 Å]", "La": "4 O at 2.31 Å, 2 La at 3.64 Å, 2 Sr at 3.69 Å and 4 I (2 at 3.77 and 2 at 3.79 Å) [LaO₄I₄ square antiprism; 1 more I at 4.44 Å]", "O": "2 La at 2.31 Å and 2 Sr at 2.43 Å", "I": "4 Sr (2 at 3.72 and 2 at 3.76 Å) and 4 La (2 at 3.77 and 2 at 3.79 Å)"}, "lowest_mixture_of_other_formulas": [{"formula": "La2O3", "space_group": "P-3m1", "share_of_atoms": 0.5, "formation_energy_eV_per_atom": -3.738, "structure_is_from": "the Materials Project"}, {"formula": "Sr2OI2", "space_group": "Ibam", "share_of_atoms": 0.5, "formation_energy_eV_per_atom": -2.426, "structure_is_from": "the Materials Project"}], "energy_above_that_mixture_meV_per_atom": -30}, "structure": {"cell": {"a": 5.979, "b": 13.464, "c": 5.952}, "sites": [["Sr", "4c", 0, 0.0826, 0.25], ["La", "4c", 0, 0.4222, 0.25], ["O", "8e", 0.2629, 0, 0], ["I", "4c", 0, 0.7517, 0.25]], "relaxed_in": "r²SCAN+rVV10", "before_relaxation": {"source": "a calculated one, made by putting other elements into a structure from the Materials Project or the Crystallography Open Database and relaxing it with the learned potential PET-OMat", "space_group": "Cmcm", "cell": {"a": 6.035, "b": 13.855, "c": 6.016}, "sites": [["Sr", "4c", 0, 0.0808, 0.25], ["La", "4c", 0, 0.4251, 0.25], ["O", "8e", 0.2645, 0, 0], ["I", "4c", 0, 0.7525, 0.25]]}}, "notes_on_the_results": {"notes": ["Through its 4 O and 4 I, Sr shares faces with 5 La, edges with 6 Sr and 2 La, and corners with 4 Sr and 4 La. Through its 4 O and 4 I, La shares faces with 5 Sr, edges with 2 Sr and 6 La, and corners with 4 Sr and 4 La.", "The formation energy is relative to fcc Sr (ferromagnetic in r²SCAN+rVV10, unlike the real metal; the moments lower that metal by about 8 meV per Sr atom), double hcp La, O₂ molecules and solid I₂.", "Learned potentials relaxed some other structures of this formula and put them higher, and DFT didn't calculate them, so one may still be lower. The nearest is in space group P2_1/m, and is estimated to lie about 20 meV per atom higher.", "The relaxed crystal is itself among the listed phases, one from our own calculations.", "No moments survive from a start with parallel spins.", "The band gap is indirect, from a point near k = (0, 1, 0.4) to the zone-boundary point k = (0, 1, 0). The least direct gap lies at Γ. Here k is in the reciprocal axes of the conventional cell."], "on_the_method": {"known_error": "On compounds with a large volume per atom in our tests, it missed measured formation enthalpies by 0.06 eV per atom and volumes by 1.7% on average. Its competing phases and elements may have used any of our builds. Put on one zero, their energies agreed within 0.13 meV per atom in nine of ten, but about one magnetic run in fifty ended in another state."}}, "run_times": {"relaxation_and_ground_state": ["r²SCAN+rVV10 single point, 3 runs (10 atoms): from 10 s (36 k-points) to 22 s (36 k-points, spin-polarised) on 4 vCPUs, summing to 50 s.", "r²SCAN+rVV10 relaxation (10 atoms, 36 k-points, 6 steps): 19 s on 4 vCPUs (AMD EPYC).", "r²SCAN+rVV10 single point with band energies (10 atoms, 36 k-points, bands at 63 k-points): 8 s on 16 vCPUs (AMD EPYC).", "r²SCAN+rVV10 single point with band energies (10 atoms, 36 k-points, bands at 22 k-points): 12 s on 4 vCPUs (AMD EPYC).", "r²SCAN+rVV10+SOC single point with band energies (10 atoms, 36 k-points, bands at 12 k-points): 12 s on 16 vCPUs (Intel Xeon).", "Together these used 11 vCPU-minutes."]}}